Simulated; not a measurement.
{"formula": "La2RuIn", "space_group": "Cmcm", "property": "relaxed structure and formation energy", "method": {"name": "r²SCAN", "program": "dft", "known_error": "On alloys and other crystals with few anions or none in our tests, it missed measured formation enthalpies by 0.05 eV per atom and volumes by 1.5% on average. Its competing phases and elements may have used any of our builds. Put on one zero, their energies agreed within 0.13 meV per atom in nine of ten, but about one magnetic run in fifty ended in another state."}, "notes": ["A learned potential took the relaxation's first steps, and DFT finished it. No distortion of lower symmetry was looked for, except any that an order of spins or orbitals brings, so the crystal may be unstable against one.", "The hull is built from a list of measured and predicted phases of these elements, in the same method. Most of those were relaxed by a learned potential and then loosely by DFT, which in a few left the potential's cell as it was.", "In our tests the cohesive energies of 22 transition metals missed by 0.4 eV per atom on average, and a compound carries its elements' errors in proportion.", "The states at the Fermi level are averaged over about 0.1 eV.", "The formation energy is relative to double hcp La, hcp Ru and tetragonal In."], "structure": {"cell": {"a": 4.023, "b": 15.544, "c": 7.384}, "sites": [["La", "8f", 0, 0.1445, 0.0038], ["Ru", "4c", 0, 0.6841, 0.25], ["In", "4c", 0, 0.506, 0.25]], "relaxed_in": "r²SCAN", "before_relaxation": {"source": "a calculated one from the Alexandria database", "space_group": "Cmcm", "cell": {"a": 4.049, "b": 15.485, "c": 7.36}, "sites": [["La", "8f", 0, 0.1451, 0.0002], ["Ru", "4c", 0, 0.6874, 0.25], ["In", "4c", 0, 0.5068, 0.25]]}}, "values": {"formation_energy_eV_per_atom": -0.43, "energy_above_hull_meV_per_atom": 74, "cohesive_energy_eV_per_atom": 4.57, "band_gap_eV": 0.0, "states_at_fermi_level_per_eV_per_atom": 0.96, "unenhanced_sommerfeld_coefficient_mJ_per_K2_per_mol_of_atoms": 2.27, "density_g_per_cm3": 7.1, "volume_Å3_per_atom": 28.86, "magnetic_order": "none", "dimensions_of_bonding": 3, "is_polar": false, "nearest_neighbours_Å": {"Ru–In": 2.77, "La–Ru": 2.78}, "neighbours": {"La": "3 Ru (2 at 2.78 and 1 at 3.26 Å, the nearest two 93° apart), 4 In (2 at 3.46 and 2 at 3.61 Å) and 6 La at 3.64 to 4.02 Å", "Ru": "1 In at 2.77 Å and 6 La (4 at 2.78 and 2 at 3.26 Å)", "In": "1 Ru at 2.77 Å and 8 La (4 at 3.46 and 4 at 3.61 Å)"}, "shortest_distances_of_other_pairs_Å": {"In–In": 3.7}, "lowest_mixture_of_other_formulas": [{"formula": "La9Ru4In5", "space_group": "I4/mmm", "share_of_atoms": 0.643, "formation_energy_eV_per_atom": -0.525, "structure_is_from": "OQMD"}, {"formula": "La5Ru3In2", "space_group": "I2_13", "share_of_atoms": 0.357, "formation_energy_eV_per_atom": -0.464, "structure_is_by_analogy": true}], "energy_above_that_mixture_meV_per_atom": 74}, "notes_on_the_results": {"notes": ["Another structure of this formula, one built by analogy with a form of Ce₂RuAl, in space group P6_3cm, lies 49 meV per atom below the crystal. That structure has a formation energy of −0.479 eV per atom and 26.2 Å³ per atom, and is listed with 24 atoms in its primitive cell. On its own mesh of k-points, that structure's gap is zero in r²SCAN.", "No lower state came from starting with parallel or opposed spins. The first, coarse run had moments, which died in the relaxation."]}, "run_times": {"relaxation_and_ground_state": ["The learned potential PET-MAD, first guess at the structure, which DFT may not use (8 atoms): 13 s on 4 vCPUs (Intel Xeon).", "r²SCAN single point, 8 runs (8 atoms): from 14 s (160 k-points, light settings) to 65 s (160 k-points, spin-polarised, light settings) on 4 vCPUs (Intel Xeon), summing to 4.9 min.", "r²SCAN single point, 3 runs (spin-polarised, light settings): from 19 s (16 atoms, 80 k-points) to 38 s (8 atoms, 160 k-points) on 16 vCPUs (Intel Xeon), summing to 80 s.", "r²SCAN relaxation, 3 runs (8 atoms): from 14 s (400 k-points, 5 steps) to 33 s (200 k-points, spin-polarised, 6 steps) on 16 vCPUs (Intel Xeon), summing to 70 s.", "r²SCAN single point with band energies (8 atoms, 192 k-points, bands at 208 k-points): 11 s on 16 vCPUs (Intel Xeon).", "Together these used 63 vCPU-minutes."]}}